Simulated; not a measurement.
{"formula": "La2MgWO6", "space_group": "P-1", "property": "a calculation that gave no result", "of": {"calculation": "magnetocrystalline anisotropy", "settings": {"functional": "r2SCAN", "self-consistent": false}}, "method": {"name": "magnetocrystalline anisotropy, for the crystal as relaxed in r²SCAN+U (U = 3 eV on W)", "program": "dft"}, "notes": ["The remaining notes are on the crystal's structure and ground state.", "The gap in r²SCAN+U may be too narrow, but a U on Mo or W can also open a gap in a crystal that is really a metal.", "The magnetic orders were compared without spin–orbit coupling, which is strong on W, and can change which is lowest.", "r²SCAN+U can choose the wrong magnetic order, or give one to a crystal that really has none."], "caution": "The crystal's structure or ground state is in some doubt; see the notes after the results.", "structure": {"cell": {"a": 5.553, "b": 5.602, "c": 5.624, "alpha": 61.64, "beta": 61.52, "gamma": 60.45}, "sites": [["La", "2i", 0.2486, 0.2612, 0.237], ["Mg", "1a", 0, 0, 0], ["W", "1h", 0.5, 0.5, 0.5], ["O", "2i", 0.19, 0.3081, 0.8019], ["O", "2i", 0.2507, 0.8393, 0.6523], ["O", "2i", 0.3184, 0.7055, 0.1858]], "relaxed_in": "r²SCAN+U (U = 3 eV on W)", "starting_structure": "a calculated one from the Alexandria database"}, "ground_state": {"method": "r²SCAN+U", "program": "dft", "energy_above_hull_meV_per_atom": 40, "magnetic_order": "antiferromagnetic"}, "notes_on_the_results": {"notes": ["The anisotropy is not settled, since second variation couldn't be solved, and self-consistent runs alone aren't made for an order of so low a symmetry. The finest k-mesh has 64 points, with a smearing of 0.05 eV.", "The remaining notes are on the crystal's structure and ground state.", "The lowest calculated mixture of competing phases rests on the fitted energy of W, with which that metal's compounds are usually off by 0.1 eV for each of its atoms, and seldom by over 0.3. Alloys and other metal-rich compounds of W are left out in r²SCAN+U, and one of them might lower the mixture."]}, "run_times": {"this_calculation": ["r²SCAN single point with force-theorem magnetic anisotropy, stopped by an error (20 atoms, 32 k-points, spin-polarised): 31 s on 16 vCPUs (AMD EPYC).", "r²SCAN single point, 2 runs (20 atoms, spin-polarised): 21 s (32 k-points) and 34 s (64 k-points) on 16 vCPUs (AMD EPYC).", "pymatgen, Ewald sums of magnetic dipoles: 1 s on 4 vCPUs (AMD EPYC).", "Together these used 23 vCPU-minutes."]}}